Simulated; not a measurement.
{"formula": "Fe2Co4Ge2C", "space_group": "I4/mmm", "property": "orbital make-up of the electronic states", "method": {"name": "r²SCAN, with Löwdin's projections of the states", "program": "our DFT code", "known_error": "In our tests on 61 crystals, our DFT code and VASP agreed within 0.05 eV on a centre and 1 point on a share nine times in ten, but another choice of orbitals often changes a share by 10 to 60% of itself, and typically moves a centre by 0.1 eV, or by 0.3 for an early metal's d and 0.7 for a metal's p."}, "notes": ["Our DFT code projects the states on free atoms' orbitals, made orthogonal by Löwdin's method, and our own script averages over energy, so counts and shares are approximate.", "A shell's centre is the mean energy of the middle 80% of its filled states, over all its element's atoms, and its marks are the means around their 10% and 90% points. Its count includes its share of the bonds, so a formally empty shell has one too.", "Energies are from the Fermi level, and states are counted down to −12 eV, or −17 for Ge 4s, Ge 4p and C 2p. A shell may have gaps between its marks, so its centre is a mean and needn't be a level. Weight in a distant band can pull a mark far out, and the centre too.", "Densities of states are of both spins, and are converged to about 5%, except beside narrow peaks and in dips. Those at the Fermi level are averaged over about 0.1 eV, so beside a steep edge they take in its tail.", "The rest of the states lies in shells that aren't named, such as most elements' outer s, or in no orbital, as between the atoms. Most metals' empty p shells aren't projected on, so their neighbours' counts and shares take in part of that weight.", "The remaining notes are on the crystal's structure and ground state.", "r²SCAN puts the magnetic metals Cr, Fe and Co too low in energy beside many of their compounds, so one that has been made can seem unstable, most of all where that element is among its competing phases.", "r²SCAN can give a metal moments that are too large, or that the real one lacks, and can choose the wrong order."], "values": {"filled_shells": {"Fe 3d": {"electrons_per_atom": 6.6, "centre_eV": -3.49, "lower_mark_eV": -5.8, "upper_mark_eV": -1.4}, "Co 3d": {"electrons_per_atom": 7.8, "centre_eV": -2.62, "lower_mark_eV": -5.2, "upper_mark_eV": -1.0}, "Ge 4s": {"electrons_per_atom": 1.5, "centre_eV": -10.11, "lower_mark_eV": -11.4, "upper_mark_eV": -4.5}, "Ge 4p": {"electrons_per_atom": 3.1, "centre_eV": -4.87, "lower_mark_eV": -7.7, "upper_mark_eV": -1.9}, "C 2p": {"electrons_per_atom": 3.5, "centre_eV": -5.89, "lower_mark_eV": -7.9, "upper_mark_eV": -2.2}}, "states_at_the_fermi_level_per_eV_per_atom": 0.23, "mean_states_per_eV_per_atom_in_ranges_from_the_fermi_level": {"−1.5 to 0 eV": 0.68, "−0.3 to 0 eV": 0.2, "0 to 0.3 eV": 0.55, "0 to 1.5 eV": 0.86}, "shares_at_the_fermi_level_percent": {"Co 3d": 55, "Fe 3d": 29, "Ge 4p": 8, "Ge 4s": 3, "C 2p": 2, "the rest": 3}, "states_at_the_fermi_level_per_eV_per_atom_of_its_element": {"Fe 3d": 0.3, "Co 3d": 0.28, "Ge 4s": 0.027, "Ge 4p": 0.085, "C 2p": 0.035}}, "structure": {"cell": {"a": 5.371, "c": 6.894}, "sites": [["Fe", "4e", 0, 0, 0.2822], ["Co", "8h", 0.2483, 0.2483, 0], ["Ge", "4d", 0, 0.5, 0.25], ["C", "2a", 0, 0, 0]], "relaxed_in": "r²SCAN", "starting_structure": "a calculated one from the Alexandria database"}, "ground_state": {"method": "r²SCAN", "program": "our DFT code", "energy_above_hull_meV_per_atom": 216, "magnetic_order": "antiferromagnetic"}, "notes_on_the_results": {"notes": ["Within 1.5 eV of the Fermi level the density of states, per eV and atom and averaged over about 0.1 eV, is highest (1.32) at the lower end of that range. Within 1.5 eV of the Fermi level it is lowest (0.16) at −0.10 eV."]}, "run_times": {"this_property": ["Our DFT code, r²SCAN single point with density of states (18 atoms, 245 k-points, 1,440-point k-mesh for the density of states, spin-polarised): 45 s on 16 vCPUs (AMD EPYC)."]}}